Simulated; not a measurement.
{"formula": "CsPaIrO6", "space_group": "Imma", "property": "band gap", "method": {"name": "HSE06, without phonons or spin–orbit coupling", "program": "dft", "known_error": "In our one test on a magnet of a 4d or 5d metal HSE06's gap was about 2 eV wider than the measured one, and in 44 magnetic insulators of 3d metals it missed by 0.7 eV on average."}, "notes": ["Spin–orbit coupling, which is left out, may narrow this gap, as it does those of UO₃'s forms by 0.4 to 1.0 eV (Wei et al., 2025).", "Without it, HSE06's gaps for four of those are 0.3 to 1.3 eV wider than the measured ones.", "HSE06's band edges were sought on its k-mesh, at points where the ground state's bands lie at or near their edges, and where its own levels pointed to a narrower gap. So a place that symmetry doesn't fix is usually taken from those bands, and is only rough.", "HSE06 with spin–orbit coupling isn't set up here for magnets.", "Coordinates of k are in the reciprocal axes of the conventional cell.", "The remaining notes are on the crystal's structure and ground state.", "Few compounds of Pa have been made, so a missing competing phase is likelier than usual.", "The ground state's two gaps alone don't show whether spin–orbit coupling has inverted the bands.", "The magnetic orders were compared without spin–orbit coupling, which is strong on Ir, and can change which is lowest.", "r²SCAN can choose the wrong magnetic order, or give one to a crystal that really has none."], "caution": "Some of these results are doubtful; see the notes after them.", "values": {"band_gap_eV": 1.48, "gap_type": "indirect", "valence_top_at": "near k = (0.37, 0.01, 0.18)", "conduction_bottom_at": "Γ", "least_direct_gap_eV": 1.62, "least_direct_gap_at": "Γ", "band_gap_with_spin_orbit_eV": null}, "structure": {"cell": {"a": 7.328, "b": 7.936, "c": 10.821}, "sites": [["Cs", "4e", 0, 0.25, 0.6111], ["Pa", "4a", 0, 0, 0], ["Ir", "4c", 0.25, 0.25, 0.25], ["O", "4e", 0, 0.25, 0.2947], ["O", "4e", 0, 0.25, 0.9227], ["O", "16j", 0.2108, 0.0792, 0.1281]], "relaxed_in": "r²SCAN", "starting_structure": "a calculated one from the Alexandria database"}, "ground_state": {"method": "r²SCAN", "program": "dft", "energy_above_hull_meV_per_atom": 29, "band_gap_eV": 0.46, "band_gap_with_spin_orbit_eV": 0.15, "magnetic_order": "antiferromagnetic"}, "notes_on_the_results": {"notes": ["HSE06 can hold up moments and open a false gap in a compound of a 4d or 5d metal that is really a metal, as many ruthenates and molybdates are."]}, "run_times": {"this_property": ["HSE06 single point with band energies (18 atoms, 3×3×3 k-mesh, bands at 5 k-points, spin-polarised): 4.5 min on 16 vCPUs (Intel Xeon)."]}}